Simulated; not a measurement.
{"formula": "Ag2CuF6", "space_group": "P2_1/c", "property": "Bader charges", "method": {"name": "r²SCAN+U (U = 3 eV on Cu), with Bader's analysis of the density", "program": "our DFT code", "known_error": "In our tests on over 100 crystals, our DFT code's and VASP's mean charges of an element differed by 0.01 e in the median, and by about 0.3 e at most, in perchlorates, where our DFT code's match a calculation with all the electrons."}, "notes": ["A Bader charge is not an oxidation state: in a salt it's usually smaller, and in an alloy it also counts how the atoms share the space.", "Our own script averages the atoms' charges, and gives any maximum of the density on a bond between two like atoms of a non-metal or metalloid to those atoms.", "The remaining notes are on the crystal's structure and ground state.", "r²SCAN+U can choose the wrong magnetic order, or give one to a crystal that really has none.", "Where Cu is beyond divalent, the gap and the moments can be false: r²SCAN with a U gave both to LaCuO₃, whose films are paramagnetic metals (Wang et al., arXiv:2504.07369, 2025).", "With a U, an order of the d orbitals can distort a crystal far more than it really does."], "caution": "The crystal's structure or ground state is in some doubt; see the notes after the results.", "values": {"mean_charges_e": {"Ag": 1.29, "Cu": 1.45, "F": -0.67}, "mean_basin_volumes_Å3": {"Ag": 15.6, "Cu": 9.6, "F": 13.8}}, "structure": {"cell": {"a": 4.864, "b": 4.769, "c": 11.173, "beta": 107.88}, "sites": [["Ag", "4e", 0.3259, 0.0097, 0.336], ["Cu", "2a", 0, 0, 0], ["F", "4e", 0.0693, 0.6718, 0.3573], ["F", "4e", 0.2545, 0.2028, 0.4931], ["F", "4e", 0.3825, 0.6772, 0.6739]], "relaxed_in": "r²SCAN+U (U = 3 eV on Cu)", "starting_structure": "a calculated one from the Open Quantum Materials Database"}, "ground_state": {"method": "r²SCAN+U", "program": "our DFT code", "energy_above_hull_meV_per_atom": 18, "magnetic_order": "antiferromagnetic"}, "notes_on_the_results": {"notes": ["The remaining notes are on the crystal's structure and ground state.", "The crystal's relaxation began in space group P4_2/mnm with 18 atoms in the primitive cell, and didn't keep that symmetry.", "The crystal has moments on Ag, which has no U, and in our tests on such compounds the gap in r²SCAN+U was typically a third of HSE06's."]}, "run_times": {"this_property": ["Our DFT code, r²SCAN+U single point with Bader charges (36 atoms, 80 k-points, spin-polarised): 60 s on 16 vCPUs (AMD EPYC)."]}}